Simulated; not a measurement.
{"formula": "Rb2TeO3", "space_group": "C2/m", "property": "surface energy and band edges", "of": {"face": "(1 1 0)", "termination": "O, with Te at 1.57 Å, Rb at 1.66 Å and O at 2.43 Å beneath it as cut"}, "method": {"name": "r²SCAN on a slab, with HSE06 for the band edges that are marked so", "program": "dft", "known_error": "In our tests on ten faces, ionisation energies were on average 0.4 eV off in HSE06 and 0.8 in r²SCAN, and up to 1.1 and 1.7 too low (MgO), and seven faces' affinities 0.3 and 0.4 eV off on average, and up to 0.9 and 1.2; the surface energy is untested."}, "notes": ["The band edges are the crystal's own, and leave out the face's states in the gap.", "The cut isn't flat, but goes round some atoms.", "The cut breaks 16.1 Rb–O (2.79 to 3.36 Å) and 4.0 Rb–Te (3.89 Å) bonds per nm², besides 8.0 Rb–O (3.77 Å) and 4.0 Rb–Te (3.97 Å) contacts, for the two new faces together.", "The slab is bare and stoichiometric. A learned potential (PET-OMat) chose its cut and starting positions, from which r²SCAN relaxed it, with its middle held. A reconstruction may have been missed.", "The values leave out spin–orbit coupling.", "The remaining notes are on the crystal's structure and ground state.", "A real form can lie above another if it is made at high pressure or temperature. DFT can also misrank two forms, as r²SCAN puts rutile above anatase, and hcp Co above bcc.", "The gap in r²SCAN is typically 20 to 30% too narrow, by our tests."], "caution": "Some of these results are doubtful; see the notes after them.", "structure": {"cell": {"a": 11.636, "b": 6.448, "c": 7.506, "beta": 93.78}, "sites": [["Rb", "2a", 0, 0, 0], ["Rb", "2c", 0, 0, 0.5], ["Rb", "4i", 0.3187, 0, 0.3663], ["Te", "4i", 0.3353, 0, 0.8452], ["O", "4i", 0.1822, 0, 0.7594], ["O", "8j", 0.1095, 0.2775, 0.2812]], "relaxed_in": "r²SCAN", "starting_structure": "a calculated one from the Materials Project", "slab": {"atoms": 36, "thickness_A": 16.9, "surface_cell": {"a": 6.65, "b": 7.51, "gamma": 93.3}}}, "values": {"surface_energy_J_per_m2": 0.24, "ionisation_energy_eV": 5.25, "electron_affinity_eV": 1.29, "ionisation_energy_hse06_eV": 5.79, "electron_affinity_hse06_eV": 1.02, "gap_at_face_eV": 3.67, "filled_surface_states_above_valence_top_eV": 0.3, "tensile_surface_stress_averaged_over_directions_N_per_m": 0.0, "outer_atoms_move_out_from_slab_middle_A": {"O": -1.57}}, "ground_state": {"method": "r²SCAN", "program": "dft", "energy_above_hull_meV_per_atom": 11, "magnetic_order": "none"}, "notes_on_the_results": {"notes": ["Relaxing moves O atoms by up to 2.2 Å, so the values are of a face that has rearranged, and may no longer end as it was cut.", "The remaining notes are on the crystal's structure and ground state.", "The crystal lies 11 meV per atom above another structure of this formula, one built by analogy with a form of K₂TeO₃, in space group P-3."]}, "run_times": {"this_property": ["The learned potential PET-OMat, first guess at the structure, which DFT may not use (12 atoms): 11 s on 4 vCPUs (AMD EPYC).", "The learned potential PET-OMat, screening and relaxations of candidate slabs, 3 runs (at most 128 atoms): from 2.6 min (1 face) to 13 min (12 faces) on 16 vCPUs (AMD EPYC), summing to 19 min.", "r²SCAN relaxation in a fixed cell, 6 runs (cell with vacuum): from 21 s (36 atoms, 9 k-points, 6 steps) to 2.4 min (120 atoms, 4 k-points, 7 steps) on 16 vCPUs (AMD EPYC), summing to 6.0 min.", "r²SCAN single point, 8 runs: from 10 s (24 atoms, 36 k-points) to 84 s (120 atoms, 6 k-points, cell with vacuum) on 16 vCPUs, summing to 4.4 min.", "r²SCAN single point, 2 runs: 11 s (12 atoms, 60 k-points) and 21 s (24 atoms, 4 k-points, cell with vacuum) on 4 vCPUs.", "r²SCAN single point with band energies, 3 runs (cell with vacuum): from 32 s (36 atoms, 12 k-points, bands at 20 k-points) to 3.0 min (120 atoms, 6 k-points, bands at 14 k-points) on 16 vCPUs (AMD EPYC), summing to 4.8 min.", "r²SCAN single point with band energies, 2 runs (12 atoms, bands at 1 k-point): 7 s (18 k-points) and 10 s (36 k-points) on 4 vCPUs (Intel Xeon).", "HSE06 single point with band energies (12 atoms, 18 k-points, bands at 5 k-points): 51 s on 16 vCPUs (Intel Xeon).", "HSE06 single point (24 atoms, 4 k-points, cell with vacuum): 28 s on 16 vCPUs (AMD EPYC).", "Together these used 9.6 vCPU-hours.", "These runs were for 3 cuts of its faces together."]}}